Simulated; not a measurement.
{"material": "amorphous B₅₅Si₂₄Y₂₁ oxide", "nominal_atomic_percent": {"B": 20.99, "O": 61.83, "Si": 9.16, "Y": 8.02}, "how_its_cells_were_made": "The learned potential PET-MAD-S 1.6 cooled 6 melts of about 99 atoms (starting temperature 3600 to 4300 K) at 98 to 120 K/ps, with its pressure corrected to DFT's, to 45% of their starting temperature, and then to 300 K in a few ps. VASP, in r²SCAN+rVV10 without spin, then relaxed each glass's atoms and volume at 0 K. Springs kept the hot anions from pairing. So fast a quench leaves more disorder than a real glass has, and the composition may really crystallise or unmix.", "caution": "Some of these results are doubtful; see the notes after them.", "cells": 6, "density": {"method": "The volume that VASP's r²SCAN+rVV10 gave after the learned potential's quench.", "known_error": "It was 4% from the measured density (root mean square) in 45 oxide glasses and dense films.", "g_per_cm3": 2.97}, "thermal_conductivity": {"method": "Calculated by the harmonic theory of Allen and Feldman, in r²SCAN+rVV10 without spin, by our plane-wave PAW DFT code. That relaxed each cell's atoms again at its volume, to 0.003 eV/Å, and found its force constants by perturbation theory, at 500 eV and Γ. They were interpolated to 4×4×4 wavevectors, with the long-ranged forces of the Born charges. A mode's diffusivity sums its couplings to the others by the heat flux, and we gave that sum's delta function a Gaussian's standard deviation of 1.6 to 1.7 meV, which is four spacings of the lower half of the modes. The modes have Bose–Einstein statistics, and the structure is frozen at every temperature. Anharmonicity, the long free paths of sound waves, any electrons' heat and a film's interfaces are left out.", "known_error": "It usually reads low, and it failed its check on films. For about 55 bulk oxide glasses at room temperature, it gave a median 0.8 of the measured value, and 0.65 to 1.1 for eight in ten. About a quarter of those were measured as diffusivities, which we multiplied by our own heat capacities. For 19 oxide and nitride films the median was 0.8 too, but that range was 0.5 to 1.6, and it predicted the changes between one laboratory's films no better than assuming none. In–Zn and In–Ga–Zn oxides read 0.45 to 0.75, and no oxide of Hf or Zr could be checked. Other temperatures are nearly unchecked, and the cold values can be much lower still, as Si₃N₄'s was at 100 K.", "numerical_tests": "In tests on three to fourteen oxide cells each, other k-points, a higher cutoff or HSE06 moved the value at 300 K by under 2%. Twice the atoms moved Al₂O₃'s by 2%, and SiO₂'s by −1 ± 8%. VASP's force constants, with our own sum, agreed within 3% in two cells.", "at_300_k_w_per_m_k": 0.64, "its_standard_error_over_the_cells": 0.02, "by_cell_at_300_k_w_per_m_k": {"1": 0.649, "2": 0.584, "3": 0.669, "4": 0.708, "5": 0.593, "6": 0.638}, "thermal_diffusivity_at_300_k_mm2_per_s": 0.323, "by_temperature_w_per_m_k": {"100 K": 0.354, "150 K": 0.464, "200 K": 0.54, "250 K": 0.596, "300 K": 0.64, "400 K": 0.705, "500 K": 0.75, "600 K": 0.781}}, "minimum_thermal_conductivity": {"method": "Cahill and Pohl's formula, for comparison, with the speeds of sound from Voigt's averages of VASP's r²SCAN+rVV10 elastic constants. For those a learned potential proposed how the ions follow a strain.", "known_error": "For about 75 oxides and nitrides, the value at 300 K was a median 1.0 times the measured one, and 0.7 to 1.6 for eight in ten. Such cells' Young's moduli average about a fifth under the measured ones, so the speeds are probably a tenth low.", "longitudinal_and_transverse_speeds_km_per_s": [5.51, 3.0], "at_300_k_w_per_m_k": 1.0, "at_high_temperature_w_per_m_k": 1.2}, "thermodynamics": {"method": "Our harmonic sums over the same r²SCAN+rVV10 modes of our DFT code, at constant volume.", "known_error": "They weren't checked against measurements. They leave out anharmonicity, expansion, the glass transition and the configurational entropy.", "heat_capacity_j_per_g_k": {"100 K": 0.259, "150 K": 0.388, "200 K": 0.497, "250 K": 0.588, "300 K": 0.665, "400 K": 0.786, "500 K": 0.871, "600 K": 0.932}, "vibrational_entropy_at_300_k_j_per_k_and_mole_of_atoms": 14.7, "zero_point_energy_mev_per_atom": 109.0}, "vibrations": {"method": "Our sums over the same harmonic r²SCAN+rVV10 modes and Allen–Feldman diffusivities of our DFT code, with the cells pooled. A participation ratio is 1 where all atoms share a mode's energy equally.", "known_error": "They weren't checked against measurements. In four cells of various glasses, VASP's wavenumbers agreed within about 5 cm⁻¹ (root mean square). So small a cell describes the lowest band poorly, and overstates a localised mode's participation ratio.", "columns": ["per cent of the modes", "their mean diffusivity in mm²/s", "per cent of the conductivity at 300 K", "their mean participation ratio at Γ", "per cent of the infrared intensity at Γ, by the Born charges of every cell"], "by_wavenumber_per_cm": {"0 to 100": [6.7, 0.685, 23.9, 0.31, 0.2], "100 to 200": [14.0, 0.441, 31.3, 0.35, 1.9], "200 to 300": [11.8, 0.298, 16.6, 0.36, 3.4], "300 to 400": [9.4, 0.241, 9.5, 0.33, 3.3], "400 to 500": [8.7, 0.222, 7.0, 0.34, 4.0], "500 to 600": [7.9, 0.173, 4.2, 0.31, 4.7], "600 to 700": [8.1, 0.133, 2.7, 0.22, 4.4], "700 to 800": [5.4, 0.136, 1.5, 0.22, 4.1], "800 to 900": [3.9, 0.14, 0.8, 0.19, 4.9], "900 to 1000": [4.9, 0.156, 0.9, 0.17, 9.0], "1000 to 1100": [4.6, 0.144, 0.6, 0.15, 10.6], "1100 to 1200": [3.2, 0.118, 0.3, 0.12, 8.8], "1200 to 1300": [3.0, 0.161, 0.2, 0.11, 11.6], "1300 to 1400": [3.7, 0.183, 0.2, 0.11, 13.0], "1400 to 1500": [3.6, 0.249, 0.2, 0.11, 12.4], "1500 to 1600": [1.1, 0.227, 0.0, 0.06, 3.1], "1900 to 2000": [0.1, 0.017, 0.0, 0.02, 0.3], "2000 to 2100": [0.1, 0.051, 0.0, 0.02, 0.3]}}, "dielectric_response": {"method": "Perturbation theory in r²SCAN+rVV10 by our DFT code, on a shifted 2×2×2 mesh, with the ions' part from the harmonic modes at Γ. One soft mode can dominate that part in a cell, so these are medians over every cell.", "known_error": "These weren't themselves checked against measurements. In 356 oxide cells both constants were a median 2% above those of a method in VASP, whose static constant erred by about 25% against measured oxides. That one was 1.6 to 1.8 times too high for five of nine films with much La or Zr, and only 0.4 to 0.6 of the four highest measured constants, those of Nb₂O₅, SrTa₂O₆, LaLuO₃ and a bismuth borate.", "electronic_dielectric_constant": 2.65, "static_dielectric_constant": 6.8, "mean_born_charges_e": {"B": 2.27, "O": -1.74, "Si": 3.31, "Y": 3.63}}, "notes_on_the_results": {"caution": ["In these cells, as last relaxed in r²SCAN+rVV10 by our DFT code, boron has only two neighbours within 2 Å at 2 of 124 sites. The learned potential's fast quench often leaves such atoms, which a real glass needn't have. In r²SCAN+rVV10, cells with them typically have a harmonic mode at 1,800 to 2,100 cm⁻¹, which cells without them lack."]}, "run_times": ["r²SCAN+rVV10 relaxation, perturbation theory with a field and Allen–Feldman sums in our DFT code, 6 runs (97 to 102 atoms): 301 to 422 s each on 16 vCPUs (AMD EPYC)."]}